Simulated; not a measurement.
{"material": "amorphous SiO₂/largely crystalline HfO₂ with an oxide layer of 50% Sc and 50% Sr", "family": "dipole layers between amorphous silica and largely crystalline hafnia", "design": {"dopant": "Sr", "codopant": "Sc", "share": 50}, "added_cations_1e14_per_cm2": {"Sc": 3.63, "Sr": 3.63}, "method": "Learned potentials made this structure. NEP89 quenched the two films, and PET-MAD relaxed them, and then, with every mass set to 25 u, melted the middle of the stack at 5000 K, held it at 3200 K for 4.5 ps, cooled it to 1400 K in 9 ps and then to 100 K, and relaxed it. r²SCAN at 500 eV (PAW, Γ point, dipole correction) then relaxed it for up to 12 steps, towards 0.12 eV/Å. Atoms tagged 0 stayed where the potentials put them, and those tagged 2 moved as one body. The undoped stacks' and crystalline oxides' values were calculated beforehand in the DFT code, with the same PAW files. A threshold shift is the vacuum step of a blank, which is the same stack with a layer of HfO₂, less this stack's.", "check_against_measurements": "This method missed its check: for six elements, differences between mean shifts were 0.32 V off, where 0.25 was allowed and predicting no change gives 0.44. That supports a large change's direction, and not its size. The other quantities are unchecked. Measured with Sc alone, in other stacks: −0.05 V for a whole film of its oxide, with fixed charge taken out (Adachi et al., ECS Transactions 11(4), 157, 2007). Measured with Sr alone, in other stacks: the most negative of five caps of unknown dose (Kirsch et al., Applied Physics Letters, 2008), whose shifts were 0.25 to 0.6 V in size (Sivasubramani et al., VLSI Symposium 2007).", "limits": "There is no silicon channel, gate metal or fixed charge, and the layer was put at the interface by hand. The potentials have no explicit long-range electrostatics. PET-MAD's energies favour large dipoles more than r²SCAN's do, so it probably exaggerates differences between layers. The slab's free faces can set its gap. The melt's height is fixed by an assumed volume for each oxide, which the added thickness mostly repeats.", "note": "This is one small glass. Its step scatters from glass to glass by 0.6 to 1.2 V, depending on the layer, so only the mean of many is a prediction. A state's shares are as the DFT code divides it among the atoms, and another division would give other shares.", "zero_of_the_shifts": "The blank only adds HfO₂ to HfO₂, which should shift nothing, yet its vacuum step lies 0.26 ± 0.05 V from that of the stack with no layer, for an unknown cause. So the zero of these shifts is unsure by about that much, and those from the blank were mostly more negative than the measured ones.", "threshold_shift_of_all_cells_V": {"mean": -0.715, "standard_error": 0.079, "cells": 128, "mean_from_the_stack_with_no_layer": -0.45}, "r2SCAN": {"vacuum_step_hafnia_less_silica_eV": 0.303, "slab_gap_eV": 3.469, "highest_filled_state_shares": {"Si": 0.0, "O": 0.94, "Hf": 0.05, "Sr": 0.0, "Sc": 0.01}, "lowest_empty_state_shares": {"Si": 0.25, "O": 0.69, "Hf": 0.0, "Sr": 0.05, "Sc": 0.01}, "threshold_shift_V": -1.776, "largest_force_left_eV_per_angstrom": 0.077, "dopants": {"Sc": {"effective_coordination_number": 4.77, "oxygen_bond_angstrom": 2.067, "share_of_its_oxygens_on_Si": 0.37, "share_of_its_oxygens_on_Hf": 0.74}, "Sr": {"effective_coordination_number": 5.06, "oxygen_bond_angstrom": 2.489, "share_of_its_oxygens_on_Si": 0.65, "share_of_its_oxygens_on_Hf": 0.4}}, "Si_O_Si_bridges": 42, "oxygens_on_one_Si": 12, "O_O_bonds": 0}, "structure_from_the_learned_potentials": {"cell_angstrom": [10.5, 10.5, 29.0], "elements": "Si Si O O O O O Si O O Si O O O Si O O O Si O O Si Si O O O O Si O O O O Si O Si O Si O Si O O O O O Si O Si Si Si O O Si Si O O O O O O Si O O O O O Si O Si Si O Si O O O O Hf O Hf Hf Hf O O O O O O Hf Hf Hf O O O Hf Hf Hf O O O O O Hf O O O O Hf Hf O O Hf O Hf O O O Hf Hf O O O Hf Hf O O Hf O Hf Hf O Hf O Hf O O O O O O O O O O O O O O O Sr Sc O O Sc O Sr Sr O O Sr O Sc Sc O", "tags": "000111010100000011001001000110110001111011011111100000000101101100010110222122122112112112122112112122221111222212121212121111222122111111112222111111111111111111", "positions_angstrom": [[7.484, 8.54, 6.389], [7.099, 0.85, 6.378], [1.597, 6.34, 6.047], [6.06, 8.94, 12.164], [6.384, 6.498, 12.38], [6.781, 0.875, 12.272], [4.735, 9.194, 9.056], [5.892, 7.752, 13.304], [6.748, 2.186, 5.511], [8.074, 2.55, 13.707], [2.865, 2.581, 6.514], [6.34, 3.605, 7.622], [8.898, 7.745, 6.436], [1.711, 3.65, 6.077], [1.023, 4.974, 6.688], [5.766, 0.5, 7.277], [1.893, 7.855, 12.786], [7.985, 4.559, 12.039], [5.43, 6.338, 6.153], [4.28, 2.982, 5.874], [5.358, 4.069, 12.068], [6.027, 9.98, 8.528], [9.657, 0.68, 8.208], [9.905, 4.78, 9.998], [5.428, 6.012, 7.768], [2.886, 7.628, 8.004], [1.308, 4.886, 8.29], [3.759, 4.153, 11.809], [2.347, 8.779, 10.354], [9.919, 5.189, 6.497], [6.508, 10.499, 10.004], [10.013, 4.271, 13.691], [6.574, 5.019, 8.405], [10.076, 2.051, 9.002], [5.82, 3.424, 6.081], [1.408, 3.097, 10.196], [5.724, 10.433, 11.504], [3.101, 2.805, 12.46], [1.585, 7.596, 11.266], [6.456, 7.503, 5.723], [4.19, 0.226, 11.626], [9.685, 2.674, 11.547], [7.07, 8.876, 7.937], [10.397, 7.463, 10.972], [6.538, 5.067, 11.628], [6.482, 5.079, 9.999], [8.956, 3.524, 12.786], [2.592, 2.422, 14.02], [7.701, 0.972, 13.611], [3.097, 2.569, 8.113], [2.08, 8.963, 5.918], [1.762, 10.338, 6.748], [2.645, 7.499, 6.399], [8.332, 1.097, 7.398], [2.472, 10.2, 8.192], [7.482, 9.965, 5.577], [10.321, 6.966, 8.447], [4.418, 7.511, 13.977], [4.007, 6.961, 5.71], [0.19, 6.213, 9.843], [1.481, 1.25, 13.627], [2.395, 1.121, 5.993], [9.568, 10.123, 9.38], [3.611, 4.198, 10.134], [0.201, 0.15, 7.077], [9.241, 6.435, 7.326], [7.943, 5.784, 8.017], [10.266, 3.181, 10.136], [3.154, 8.936, 8.926], [9.095, 0.149, 13.317], [2.426, 3.778, 9.119], [5.884, 4.93, 5.425], [5.765, 4.136, 21.559], [5.767, 7.636, 21.552], [8.292, 0.642, 21.753], [10.485, 7.557, 19.378], [8.289, 7.64, 21.75], [4.508, 0.636, 23.136], [6.148, 0.666, 19.374], [9.758, 4.138, 23.148], [3.038, 7.633, 21.743], [4.036, 9.156, 16.443], [6.456, 8.339, 17.526], [0.518, 0.649, 21.554], [0.658, 6.289, 15.225], [6.621, 5.972, 19.637], [4.51, 4.134, 23.141], [8.522, 2.471, 17.344], [3.018, 9.292, 18.163], [5.798, 2.388, 23.516], [6.37, 5.939, 16.571], [0.514, 4.136, 21.565], [9.758, 7.639, 23.137], [5.154, 7.355, 16.133], [2.74, 5.864, 17.989], [3.359, 2.382, 23.57], [1.829, 0.417, 17.854], [7.066, 2.356, 20.041], [0.55, 9.39, 23.499], [7.083, 3.772, 17.947], [1.926, 9.386, 22.032], [0.516, 7.635, 21.554], [3.042, 0.639, 21.745], [3.359, 9.384, 23.557], [1.65, 5.87, 19.807], [0.571, 0.543, 19.428], [5.727, 3.856, 19.369], [9.789, 2.335, 18.839], [8.608, 5.894, 23.569], [9.762, 0.64, 23.139], [5.769, 0.646, 21.557], [1.922, 2.386, 22.044], [9.346, 7.312, 17.609], [5.798, 9.387, 23.503], [4.049, 7.351, 18.479], [7.174, 5.888, 22.041], [0.195, 4.255, 15.568], [8.29, 4.139, 21.762], [3.132, 5.387, 12.569], [3.36, 5.889, 23.567], [5.804, 7.899, 19.391], [7.177, 9.39, 22.04], [7.376, 0.778, 17.683], [3.365, 6.247, 16.054], [0.144, 7.987, 16.192], [6.935, 0.517, 14.923], [4.507, 7.633, 23.131], [1.922, 5.883, 22.044], [8.611, 9.389, 23.568], [0.367, 4.106, 19.43], [0.548, 5.891, 23.515], [7.174, 2.39, 22.046], [1.831, 9.388, 19.954], [1.254, 9.36, 15.252], [7.055, 9.368, 19.985], [4.042, 4.535, 18.495], [6.65, 8.131, 14.695], [1.431, 7.765, 17.813], [1.292, 4.373, 17.558], [9.859, 9.465, 19.282], [8.61, 2.388, 23.575], [5.798, 5.887, 23.508], [0.55, 2.386, 23.518], [3.038, 4.135, 21.759], [1.752, 6.212, 10.372], [9.555, 5.65, 19.504], [4.619, 9.749, 19.251], [3.088, 2.468, 17.305], [2.569, 6.361, 14.14], [3.665, 1.739, 14.972], [4.822, 2.075, 18.876], [7.904, 5.747, 17.795], [2.034, 3.742, 14.798], [8.634, 9.27, 11.249], [1.988, 0.862, 11.21], [9.3, 9.502, 15.904], [1.597, 2.441, 19.934], [3.408, 9.931, 14.286], [9.13, 4.431, 16.774], [7.401, 9.673, 16.294], [10.478, 0.382, 14.856], [10.028, 2.135, 15.907]]}, "structure_after_r2SCAN": {"cell_angstrom": [10.5, 10.5, 29.0], "elements": "Si Si O O O O O Si O O Si O O O Si O O O Si O O Si Si O O O O Si O O O O Si O Si O Si O Si O O O O O Si O Si Si Si O O Si Si O O O O O O Si O O O O O Si O Si Si O Si O O O O Hf O Hf Hf Hf O O O O O O Hf Hf Hf O O O Hf Hf Hf O O O O O Hf O O O O Hf Hf O O Hf O Hf O O O Hf Hf O O O Hf Hf O O Hf O Hf Hf O Hf O Hf O O O O O O O O O O O O O O O Sr Sc O O Sc O Sr Sr O O Sr O Sc Sc O", "tags": "000111010100000011001001000110110001111011011111100000000101101100010110222122122112112112122112112122221111222212121212121111222122111111112222111111111111111111", "positions_angstrom": [[7.484, 8.54, 6.389], [7.099, 0.85, 6.378], [1.597, 6.34, 6.047], [6.215, 9.06, 12.065], [6.655, 6.638, 11.974], [6.91, 1.02, 12.142], [4.735, 9.194, 9.056], [6.139, 7.749, 13.051], [6.748, 2.186, 5.511], [8.201, 2.503, 13.766], [2.865, 2.581, 6.514], [6.34, 3.605, 7.622], [8.898, 7.745, 6.436], [1.711, 3.65, 6.077], [1.023, 4.974, 6.688], [5.766, 0.5, 7.277], [2.042, 7.821, 12.746], [8.056, 4.533, 12.123], [5.43, 6.338, 6.153], [4.28, 2.982, 5.874], [5.403, 4.244, 12.105], [6.027, 9.98, 8.528], [9.657, 0.68, 8.208], [9.931, 4.78, 9.992], [5.428, 6.012, 7.768], [2.886, 7.628, 8.004], [1.308, 4.886, 8.29], [3.837, 4.145, 11.701], [2.361, 8.776, 10.342], [9.919, 5.189, 6.497], [6.568, 10.577, 9.918], [10.128, 4.234, 13.748], [6.574, 5.019, 8.405], [10.076, 2.051, 9.002], [5.82, 3.424, 6.081], [1.438, 3.115, 10.176], [5.844, 10.548, 11.429], [3.282, 2.724, 12.254], [1.656, 7.553, 11.252], [6.456, 7.503, 5.723], [4.293, 0.247, 11.52], [9.756, 2.689, 11.571], [7.07, 8.876, 7.937], [10.47, 7.412, 10.988], [6.672, 5.067, 11.581], [6.59, 4.897, 9.972], [9.054, 3.504, 12.852], [2.862, 2.244, 13.805], [7.849, 0.947, 13.488], [3.097, 2.569, 8.113], [2.08, 8.963, 5.918], [1.762, 10.338, 6.748], [2.645, 7.499, 6.399], [8.332, 1.097, 7.398], [2.472, 10.2, 8.192], [7.482, 9.965, 5.577], [10.321, 6.966, 8.447], [4.703, 7.376, 13.688], [4.007, 6.961, 5.71], [0.24, 6.195, 9.82], [1.73, 1.094, 13.43], [2.395, 1.121, 5.993], [9.6, 10.099, 9.355], [3.699, 4.207, 10.03], [0.201, 0.15, 7.077], [9.241, 6.435, 7.326], [7.943, 5.784, 8.017], [10.291, 3.18, 10.146], [3.154, 8.936, 8.926], [9.256, 0.169, 13.13], [2.449, 3.79, 9.105], [5.884, 4.93, 5.425], [6.476, 3.94, 21.201], [6.478, 7.441, 21.194], [9.004, 0.447, 21.395], [11.136, 7.384, 19.132], [9.001, 7.445, 21.392], [5.219, 0.441, 22.778], [6.696, 0.451, 19.086], [10.469, 3.943, 22.79], [3.749, 7.438, 21.385], [4.684, 8.967, 16.107], [7.092, 7.933, 17.209], [1.229, 0.454, 21.197], [1.046, 6.128, 15.091], [7.206, 5.763, 19.247], [5.221, 3.939, 22.784], [8.953, 2.257, 17.391], [3.583, 9.073, 17.796], [6.509, 2.193, 23.158], [6.994, 5.688, 15.986], [1.225, 3.941, 21.207], [10.47, 7.444, 22.779], [5.647, 7.061, 15.856], [3.295, 5.662, 17.703], [4.07, 2.187, 23.213], [2.508, 0.25, 17.526], [7.789, 2.165, 19.586], [1.261, 9.196, 23.141], [7.48, 3.615, 17.506], [2.638, 9.192, 21.674], [1.227, 7.44, 21.196], [3.753, 0.444, 21.388], [4.071, 9.189, 23.199], [2.314, 5.699, 19.496], [1.252, 0.396, 19.103], [6.284, 3.67, 19.058], [10.412, 2.055, 18.72], [9.32, 5.699, 23.212], [10.473, 0.445, 22.782], [6.48, 0.451, 21.199], [2.634, 2.191, 21.687], [9.876, 7.087, 17.412], [6.509, 9.192, 23.146], [4.688, 7.127, 18.038], [7.886, 5.693, 21.684], [0.574, 4.08, 15.508], [9.001, 3.944, 21.404], [3.032, 5.306, 12.389], [4.071, 5.694, 23.21], [6.384, 7.717, 19.077], [7.888, 9.196, 21.682], [7.842, 0.53, 17.364], [3.87, 5.972, 15.738], [0.537, 7.858, 15.993], [7.044, 0.288, 14.675], [5.218, 7.438, 22.774], [2.633, 5.688, 21.686], [9.322, 9.194, 23.21], [0.885, 3.931, 19.098], [1.26, 5.696, 23.158], [7.885, 2.195, 21.689], [2.509, 9.172, 19.608], [1.623, 9.329, 15.177], [7.673, 9.167, 19.623], [4.655, 4.372, 18.161], [7.004, 7.982, 14.387], [2.011, 7.561, 17.487], [1.909, 4.162, 17.276], [10.545, 9.311, 18.89], [9.322, 2.194, 23.218], [6.509, 5.692, 23.15], [1.261, 2.191, 23.161], [3.75, 3.94, 21.401], [1.82, 6.224, 10.279], [10.241, 5.555, 19.437], [5.225, 9.51, 18.879], [3.701, 2.312, 17.035], [2.85, 6.3, 14.012], [4.016, 1.585, 14.661], [5.379, 1.889, 18.684], [8.33, 5.636, 17.433], [2.28, 3.508, 14.623], [8.711, 9.186, 11.228], [2.052, 0.823, 11.067], [9.594, 9.227, 15.509], [2.279, 2.287, 19.57], [3.73, 9.792, 14.081], [9.848, 4.2, 17.093], [7.712, 9.466, 15.979], [10.736, 0.251, 14.686], [10.302, 1.954, 15.786]]}, "run_times": ["melt and quench of 2 cells with the learned potential PET-MAD, 64 runs (162 atoms): 1,805 to 4,701 s each on 4 vCPUs (AMD EPYC, Intel Xeon).", "r²SCAN relaxation, 128 runs (162 atoms): 118 to 1,779 s each on 16 vCPUs (AMD EPYC, Intel Xeon).", "HSE06 single point, 4 runs (162 atoms): 430 to 992 s each on 16 vCPUs (AMD EPYC, Intel Xeon)."]}